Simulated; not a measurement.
{"formula": "Sr5Pd2In", "space_group": "I4/mcm", "property": "surface energy and work function", "of": {"face": "(1 0 1)", "terminations": ["Sr, with Sr at 0.25 Å and Pd at 0.88 Å beneath it as cut", "Sr, with Pd at 0.62 Å beneath it as cut"]}, "method": {"name": "r²SCAN on a slab", "program": "dft", "known_error": "In our r²SCAN tests, work functions were 0.2 eV too low on average and up to 0.7 (37 faces of 16 crystals), and five elements' mean surface energies within 21% of measurement; compounds' are untested."}, "notes": ["The surface stress is rough: in our test on one face of a metal, it went from 0.8 to 1.9 N/m with the mesh and the thickness.", "The cut breaks 10.9 Sr–Sr (3.75 to 4.03 Å), 8.2 Sr–Pd (3.23 to 3.34 Å), 6.8 Sr–In (3.57 to 3.86 Å) and 1.4 Pd–Pd (2.82 Å) bonds per nm², for the two new faces together.", "The slab's two sides differ, so its energy and stress are their means, and any pair of numbers is in the order of the terminations.", "The slab is bare and stoichiometric. A learned potential (PET-OMat) chose its cut and starting positions, from which r²SCAN relaxed it, with its middle held. A reconstruction may have been missed, and no other thickness was tried."], "caution": "Some of these results are doubtful; see the notes after them.", "values": {"mean_surface_energy_J_per_m2": 0.58, "work_function_eV": [2.34, 2.5], "mean_tensile_surface_stress_averaged_over_directions_N_per_m": 0.4, "outer_atoms_move_out_from_slab_middle_A": [{"Sr": 0.08}, {"Sr": -0.19}]}, "structure": {"cell": {"a": 8.375, "c": 15.43}, "sites": [["Sr", "4c", 0, 0, 0], ["Sr", "16l", 0.1702, 0.6702, 0.136], ["Pd", "8h", 0.3808, 0.8808, 0], ["In", "4a", 0, 0, 0.25]], "relaxed_in": "r²SCAN", "starting_structure": "a calculated one from the Alexandria database", "slab": {"atoms": 32, "thickness_A": 14.7, "surface_cell": {"a": 8.37, "b": 9.73, "gamma": 115.5}}}, "ground_state": {"method": "r²SCAN", "program": "dft", "energy_above_hull_meV_per_atom": 0, "magnetic_order": "none"}, "notes_on_the_results": {"notes": ["Relaxing moves Sr atoms by up to 2.8 Å, so the values are of a face that has rearranged, and may no longer end as it was cut.", "Another cut of this face gives 0.57 J/m²."]}, "run_times": {"this_property": ["The learned potential PET-OMat, first guess at the structure, which DFT may not use (16 atoms): 10 s on 4 vCPUs (Intel Xeon).", "The learned potential PET-OMat, screening and relaxations of candidate slabs, 4 runs (at most 112 atoms): from 39 s (1 face) to 3.1 min (13 faces) on 16 vCPUs (Intel Xeon), summing to 5.5 min.", "r²SCAN relaxation in a fixed cell, 6 runs (cell with vacuum): from 70 s (32 atoms, 16 k-points, 5 steps) to 6.0 min (64 atoms, 12 k-points, 5 steps) on 16 vCPUs, summing to 13 min.", "r²SCAN single point, 10 runs: from 52 s (32 atoms, 49 k-points, cell with vacuum) to 3.8 min (64 atoms, 24 k-points, cell with vacuum) on 16 vCPUs (Intel Xeon), summing to 18 min.", "Together these used 9.8 vCPU-hours.", "These runs were for 6 cuts of its faces together."]}}